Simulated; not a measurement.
{"formula": "TiMnPd14", "space_group": "P4/mmm", "property": "relaxed structure and formation energy", "method": {"name": "r²SCAN", "program": "dft", "known_error": "On magnetic metals in our tests, it missed measured formation enthalpies by 0.08 eV per atom and volumes by 2% on average. Its competing phases and elements may have used any of our builds. Put on one zero, their energies agreed within 0.13 meV per atom in nine of ten, but about one magnetic run in fifty ended in another state."}, "notes": ["A learned potential took the relaxation's first steps, and DFT finished it. No distortion of lower symmetry was looked for, except any that an order of spins or orbitals brings, so the crystal may be unstable against one.", "The hull is built from a list of measured and predicted phases of these elements, in the same method. Most of those were relaxed by a learned potential and then loosely by DFT, which in a few left the potential's cell as it was.", "In our tests the cohesive energies of 22 transition metals missed by 0.4 eV per atom on average, and a compound carries its elements' errors in proportion.", "The states at the Fermi level are averaged over about 0.1 eV.", "A label such as Pd1 counts that element's sites, in the structure's order.", "The formation energy is relative to ω-Ti (lower in r²SCAN than its usual form), antiferromagnetic δ-Mn (lower in r²SCAN than its usual form) and fcc Pd (ferromagnetic in r²SCAN, unlike the real metal; the moments lower that metal by about 10 meV per Pd atom).", "Our list of phases has no other structure of this formula, so none was compared.", "r²SCAN can give a metal moments that are too large, or that the real one lacks, and can choose the wrong order."], "caution": "Some of these results are doubtful; see the notes after them.", "values": {"formation_energy_eV_per_atom": -0.279, "energy_above_hull_meV_per_atom": 20, "cohesive_energy_eV_per_atom": 4.36, "band_gap_eV": 0.0, "states_at_fermi_level_per_eV_per_atom": 0.88, "unenhanced_sommerfeld_coefficient_mJ_per_K2_per_mol_of_atoms": 2.07, "density_g_per_cm3": 11.11, "volume_Å3_per_atom": 14.88, "magnetic_order": "ferromagnetic", "kind_of_order_is_decided_in_this_method": false, "net_moment_μB_per_formula_unit": 5.62, "dimensions_of_bonding": 3, "is_polar": false, "nearest_neighbours_Å": {"Ti–Pd": 2.71, "Pd–Pd": 2.72, "Mn–Pd": 2.74}, "neighbours": {"Ti": "12 Pd (8 at 2.71 and 4 at 2.76 Å) [cuboctahedron]", "Mn": "12 Pd (8 at 2.74 and 4 at 2.76 Å) [cuboctahedron]", "Pd1, Pd2 and Pd3": "12 Pd at 2.76 to 2.80 Å [cuboctahedron]", "Pd4": "8 Pd at 2.72 Å, 2 Ti at 2.76 Å and 2 Mn at 2.76 Å [cuboctahedron]", "Pd5": "1 Ti at 2.71 Å, 10 Pd at 2.72 to 2.80 Å and 1 Mn at 2.74 Å [cuboctahedron]"}, "shortest_distances_of_other_pairs_Å": {"Ti–Mn": 3.91}, "lowest_mixture_of_other_formulas": [{"formula": "TiPd8", "space_group": "I4/mmm", "share_of_atoms": 0.562, "formation_energy_eV_per_atom": -0.357, "structure_is_by_analogy": true}, {"formula": "MnPd7", "space_group": "Fm-3m", "share_of_atoms": 0.25, "formation_energy_eV_per_atom": -0.198, "structure_is_from": "OQMD"}, {"formula": "MnPd5", "space_group": "Cmmm", "share_of_atoms": 0.188, "formation_energy_eV_per_atom": -0.261, "structure_is_by_analogy": true}], "energy_above_that_mixture_meV_per_atom": 20}, "structure": {"cell": {"a": 5.528, "c": 7.79}, "sites": [["Ti", "1a", 0, 0, 0], ["Mn", "1c", 0.5, 0.5, 0], ["Pd", "1b", 0, 0, 0.5], ["Pd", "1d", 0.5, 0.5, 0.5], ["Pd", "2e", 0, 0.5, 0.5], ["Pd", "2f", 0, 0.5, 0], ["Pd", "8r", 0.248, 0.248, 0.2437]], "relaxed_in": "r²SCAN", "before_relaxation": {"source": "a calculated one from the Alexandria database", "space_group": "P4/mmm", "cell": {"a": 5.588, "c": 7.818}, "sites": [["Ti", "1a", 0, 0, 0], ["Mn", "1c", 0.5, 0.5, 0], ["Pd", "1b", 0, 0, 0.5], ["Pd", "1d", 0.5, 0.5, 0.5], ["Pd", "2e", 0, 0.5, 0.5], ["Pd", "2f", 0, 0.5, 0], ["Pd", "8r", 0.2484, 0.2484, 0.2433]]}}, "notes_on_the_results": {"notes": ["The magnetic order is undecided, since the lowest states are too close to rank with confidence."]}, "run_times": {"relaxation_and_ground_state": ["The learned potential PET-OMat, first guess at the structure, which DFT may not use (16 atoms): 11 s on 4 vCPUs (AMD EPYC).", "r²SCAN single point, 4 runs (16 atoms, spin-polarised): from 15 s (150 k-points, light settings) to 27 s (36 k-points) on 4 vCPUs, summing to 80 s.", "r²SCAN single point, 11 runs (spin-polarised): from 10 s (32 atoms, 75 k-points, light settings) to 11 min (64 atoms, 384 k-points) on 16 vCPUs, summing to 18 min.", "r²SCAN relaxation, 3 runs (spin-polarised): from 12 s (16 atoms, 150 k-points, 5 steps) to 14 min (64 atoms, 384 k-points, 4 steps) on 16 vCPUs, summing to 19 min.", "r²SCAN single point with band energies (16 atoms, 1,536 k-points, bands at 100 k-points, spin-polarised): 43 s on 16 vCPUs (AMD EPYC).", "Together these used 10 vCPU-hours."]}}